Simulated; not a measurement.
{"formula": "K2CrO4", "space_group": "Pnma", "property": "phonon spectrum", "method": {"name": "harmonic phonons by finite displacements in r²SCAN", "program": "Our DFT code for the forces and phonopy 4.13 for the interpolation, with our own scripts for the force constants and sums", "known_error": "In our tests of r²SCAN, 11 of 136 crystals with a measured structure had an imaginary mode, and in 7 crystals whose lowest mode was at 20i to 73i cm⁻¹, VASP's lay within 9 cm⁻¹ of it."}, "notes": ["The LO–TO splitting is from Born charges and ε∞ found by perturbation theory in our DFT code with r²SCAN.", "The optical frequencies at Γ are without the shift of the longitudinal modes.", "The zone's boundary is listed only where a wave doubles the cell.", "A negative frequency is an imaginary one.", "Wavevectors q are in the reciprocal axes of the conventional cell.", "The remaining notes are on the crystal's structure and ground state.", "In a chromate or an alkali metal's vanadate, the gap in r²SCAN can be too wide, as four were by 15 to 23% in our tests."], "caution": "Some of these results are doubtful; see the notes after them.", "structure": {"cell": {"a": 7.633, "b": 5.856, "c": 10.348}, "sites": [["K", "4c", 0.0128, 0.25, 0.198], ["K", "4c", 0.3364, 0.25, 0.9153], ["Cr", "4c", 0.2712, 0.25, 0.5781], ["O", "4c", 0.2001, 0.25, 0.4279], ["O", "4c", 0.4855, 0.25, 0.5813], ["O", "8d", 0.1959, 0.0214, 0.651]], "relaxed_in": "r²SCAN", "starting_structure": "a measured one from the Crystallography Open Database"}, "values": {"has_imaginary_modes": null, "highest_frequency_cm-1": 991, "optical_frequencies_at_gamma_cm-1": [25, 35, 46, 54, 57, 59, 63, 69, 70, 79, 85, 87, 88, 91, 94, 95, 97, 97, 109, 109, 112, 112, 112, 114, 115, 118, 121, 122, 122, 124, 133, 137, 140, 142, 145, 145, 145, 147, 158, 160, 164, 166, 173, 180, 181, 351, 354, 357, 357, 358, 362, 363, 368, 396, 399, 400, 401, 402, 403, 404, 409, 414, 416, 418, 419, 906, 910, 912, 913, 917, 921, 921, 921, 923, 925, 928, 931, 947, 950, 963, 976], "highest_longitudinal_frequency_at_gamma_cm-1": 991, "frequencies_at_zone_boundary_cm-1": {"q = (0, 0, 1/2)": [12, 12, 36, 36, 62, 62, 62, 62, 65, 65, 65, 65, 74, 74, 79, 79, 93, 93, 100, 100, 104, 104, 108, 108, 112, 112, 114, 114, 117, 117, 118, 118, 127, 127, 138, 138, 144, 144, 148, 148, 158, 158, 167, 167, 177, 177, 190, 190, 353, 353, 358, 358, 359, 359, 365, 365, 397, 397, 400, 400, 404, 404, 406, 406, 414, 414, 418, 418, 910, 910, 913, 913, 920, 920, 921, 921, 922, 922, 939, 939, 958, 958, 977, 977], "q = (1/2, 0, 0)": [30, 30, 48, 48, 51, 51, 62, 62, 74, 74, 74, 74, 85, 85, 85, 85, 93, 93, 99, 99, 103, 103, 107, 107, 114, 114, 115, 115, 116, 116, 118, 118, 134, 134, 136, 136, 142, 142, 144, 144, 151, 151, 163, 163, 171, 171, 196, 196, 354, 354, 358, 358, 359, 359, 367, 367, 396, 396, 398, 398, 406, 406, 408, 408, 411, 411, 415, 415, 909, 909, 914, 914, 919, 919, 921, 921, 922, 922, 938, 938, 967, 967, 980, 980], "q = (0, 1/2, 1/2)": [32, 32, 54, 54, 61, 61, 70, 70, 72, 72, 76, 76, 89, 89, 92, 92, 97, 97, 103, 103, 104, 104, 105, 105, 114, 114, 117, 117, 124, 124, 126, 126, 127, 127, 140, 140, 143, 143, 153, 153, 157, 157, 159, 159, 171, 171, 186, 186, 354, 354, 355, 355, 362, 362, 364, 364, 392, 392, 401, 401, 402, 402, 410, 410, 414, 414, 419, 419, 908, 908, 912, 912, 917, 917, 921, 921, 933, 933, 946, 946, 948, 948, 981, 981], "q = (0, 1/2, 0)": [38, 38, 46, 46, 68, 68, 74, 74, 76, 76, 81, 81, 88, 88, 91, 91, 93, 93, 96, 96, 103, 103, 108, 108, 113, 113, 118, 118, 121, 121, 122, 122, 128, 128, 134, 134, 153, 153, 156, 156, 158, 158, 160, 160, 170, 170, 181, 181, 353, 353, 356, 356, 361, 361, 364, 364, 394, 394, 399, 399, 403, 403, 409, 409, 414, 414, 418, 418, 911, 911, 911, 911, 917, 917, 922, 922, 937, 937, 939, 939, 951, 951, 980, 980], "q = (1/2, 0, 1/2)": [48, 48, 53, 53, 56, 56, 61, 61, 61, 61, 70, 70, 87, 87, 88, 88, 91, 91, 101, 101, 102, 102, 108, 108, 109, 109, 114, 114, 116, 116, 122, 122, 136, 136, 138, 138, 140, 140, 143, 143, 154, 154, 166, 166, 176, 176, 185, 185, 355, 355, 357, 357, 360, 360, 366, 366, 396, 396, 398, 398, 406, 406, 407, 407, 410, 410, 414, 414, 909, 909, 913, 913, 922, 922, 922, 922, 922, 922, 936, 936, 969, 969, 976, 976], "q = (1/2, 1/2, 1/2)": [56, 56, 56, 56, 72, 72, 72, 72, 82, 82, 82, 82, 89, 89, 89, 89, 101, 101, 101, 101, 104, 104, 104, 104, 115, 115, 115, 115, 123, 123, 123, 123, 135, 135, 135, 135, 144, 144, 144, 144, 159, 159, 159, 159, 176, 176, 176, 176, 357, 357, 357, 357, 362, 362, 362, 362, 397, 397, 397, 397, 405, 405, 405, 405, 411, 411, 411, 411, 910, 910, 910, 910, 919, 919, 919, 919, 938, 938, 938, 938, 969, 969, 969, 969], "q = (1/2, 1/2, 0)": [65, 65, 65, 65, 69, 69, 69, 69, 83, 83, 83, 83, 91, 91, 91, 91, 96, 96, 96, 96, 106, 106, 106, 106, 112, 112, 112, 112, 122, 122, 122, 122, 132, 132, 132, 132, 143, 143, 143, 143, 162, 162, 162, 162, 177, 177, 177, 177, 357, 357, 357, 357, 362, 362, 362, 362, 396, 396, 396, 396, 406, 406, 406, 406, 409, 409, 409, 409, 910, 910, 910, 910, 918, 918, 918, 918, 942, 942, 942, 942, 968, 968, 968, 968]}, "dispersion_cm-1": {"(ζ, 0, 0)": {"ζ = 0": [0, 0, 0, 25, 35, 46, 54, 57, 59, 63, 69, 70, 79, 85, 87, 88, 91, 94, 95, 97, 97, 109, 109, 112, 112, 112, 114, 117, 118, 121, 122, 123, 124, 133, 137, 140, 142, 145, 145, 145, 151, 158, 160, 164, 166, 180, 181, 217, 351, 353, 357, 357, 358, 362, 363, 368, 396, 399, 401, 401, 402, 403, 404, 409, 416, 417, 418, 419, 906, 910, 913, 913, 917, 921, 921, 921, 923, 925, 928, 947, 950, 963, 976, 991], "ζ = 1/4*": [23, 25, 27, 46, 48, 51, 55, 58, 64, 69, 70, 76, 79, 80, 81, 91, 91, 94, 97, 99, 100, 108, 110, 111, 112, 113, 114, 115, 118, 120, 122, 123, 125, 133, 136, 139, 141, 143, 143, 145, 149, 157, 161, 164, 167, 177, 185, 210, 352, 354, 356, 357, 360, 361, 362, 369, 396, 397, 398, 399, 404, 405, 406, 409, 414, 414, 415, 417, 907, 910, 913, 913, 918, 921, 921, 922, 922, 923, 931, 944, 958, 967, 973, 989], "ζ = 1/2": [30, 30, 48, 48, 51, 51, 62, 62, 74, 74, 74, 74, 85, 85, 85, 85, 93, 93, 99, 99, 103, 103, 107, 107, 114, 114, 115, 115, 116, 116, 118, 118, 134, 134, 136, 136, 142, 142, 144, 144, 151, 151, 163, 163, 171, 171, 196, 196, 354, 354, 358, 358, 359, 359, 367, 367, 396, 396, 398, 398, 406, 406, 408, 408, 411, 411, 415, 415, 909, 909, 914, 914, 919, 919, 921, 921, 922, 922, 938, 938, 967, 967, 980, 980]}, "(0, ζ, 0)": {"ζ = 0": [0, 0, 0, 25, 35, 46, 54, 59, 62, 63, 69, 70, 79, 85, 87, 88, 91, 94, 95, 97, 97, 109, 109, 112, 112, 114, 115, 118, 121, 122, 122, 124, 125, 133, 137, 142, 145, 145, 145, 147, 158, 160, 164, 166, 173, 180, 181, 189, 351, 354, 357, 357, 358, 362, 363, 368, 396, 400, 401, 401, 402, 403, 404, 409, 414, 416, 418, 419, 906, 910, 912, 913, 917, 921, 921, 923, 925, 928, 931, 947, 950, 963, 976, 982], "ζ = 1/4*": [16, 33, 33, 47, 53, 60, 61, 68, 70, 70, 77, 80, 83, 87, 90, 91, 93, 96, 96, 101, 101, 103, 104, 109, 110, 114, 116, 117, 117, 119, 119, 119, 130, 134, 136, 139, 145, 149, 151, 153, 157, 160, 163, 166, 172, 178, 180, 181, 353, 354, 355, 359, 360, 361, 362, 367, 394, 398, 399, 400, 402, 405, 405, 409, 413, 415, 417, 418, 907, 910, 912, 912, 917, 920, 920, 923, 930, 935, 935, 943, 951, 956, 976, 982], "ζ = 1/2": [38, 38, 46, 46, 68, 68, 74, 74, 76, 76, 81, 81, 88, 88, 91, 91, 93, 93, 96, 96, 103, 103, 108, 108, 113, 113, 118, 118, 121, 121, 122, 122, 128, 128, 134, 134, 153, 153, 156, 156, 158, 158, 160, 160, 170, 170, 181, 181, 353, 353, 356, 356, 361, 361, 364, 364, 394, 394, 399, 399, 403, 403, 409, 409, 414, 414, 418, 418, 911, 911, 911, 911, 917, 917, 922, 922, 937, 937, 939, 939, 951, 951, 980, 980]}, "(0, 0, ζ)": {"ζ = 0": [0, 0, 0, 25, 35, 46, 54, 57, 62, 63, 69, 70, 79, 85, 87, 88, 91, 94, 97, 97, 108, 109, 109, 112, 112, 112, 114, 115, 118, 121, 122, 122, 124, 133, 137, 140, 142, 145, 145, 147, 152, 158, 164, 166, 173, 177, 180, 204, 351, 353, 357, 357, 358, 362, 363, 368, 396, 399, 401, 402, 402, 403, 404, 409, 414, 416, 418, 419, 906, 912, 913, 913, 917, 921, 921, 921, 923, 928, 931, 947, 949, 963, 976, 978], "ζ = 1/6*": [-3, 14, 23, 23, 38, 51, 56, 58, 61, 65, 68, 69, 79, 83, 83, 89, 94, 95, 95, 98, 108, 108, 109, 112, 112, 113, 113, 115, 118, 119, 121, 123, 123, 134, 134, 140, 142, 144, 145, 150, 151, 159, 166, 167, 175, 177, 179, 202, 351, 353, 357, 358, 358, 361, 363, 368, 397, 398, 400, 401, 403, 403, 404, 408, 414, 415, 418, 419, 907, 912, 913, 913, 917, 921, 921, 922, 923, 926, 933, 945, 951, 962, 976, 978], "ζ = 1/4*": [-2, 20, 21, 34, 40, 55, 58, 59, 60, 67, 67, 68, 78, 80, 81, 90, 92, 95, 98, 98, 107, 108, 108, 110, 112, 112, 113, 115, 117, 118, 120, 121, 124, 132, 135, 140, 142, 145, 145, 150, 153, 159, 166, 168, 177, 177, 180, 200, 352, 353, 357, 358, 358, 361, 363, 368, 397, 398, 400, 401, 403, 403, 405, 408, 414, 415, 418, 419, 907, 911, 913, 913, 918, 921, 921, 922, 923, 924, 935, 943, 953, 962, 977, 978], "ζ = 1/2": [12, 12, 36, 36, 62, 62, 62, 62, 65, 65, 65, 65, 74, 74, 79, 79, 93, 93, 100, 100, 104, 104, 108, 108, 112, 112, 114, 114, 117, 117, 118, 118, 127, 127, 138, 138, 144, 144, 148, 148, 158, 158, 167, 167, 177, 177, 190, 190, 353, 353, 358, 358, 359, 359, 365, 365, 397, 397, 400, 400, 404, 404, 406, 406, 414, 414, 418, 418, 910, 910, 913, 913, 920, 920, 921, 921, 922, 922, 939, 939, 958, 958, 977, 977]}}, "density_of_states": {"bin_width_cm-1": 50, "percent_of_modes": [3, 20, 24, 10, 0, 0, 0, 13, 10, 0, 0, 0, 0, 0, 0, 0, 0, 0, 14, 5], "percent_imaginary": "<0.1"}, "mean_frequency_cm-1": null, "zero_point_energy_meV_per_atom": null, "vibrational_entropy_J_per_K_mol_atoms": null, "isochoric_heat_capacity_J_per_K_mol_atoms": null}, "measured": ["The measured standard entropy is 28.57 J/(K·mol of atoms), at 298 K, by low-temperature calorimetry (assessed by Benalia et al., Journal of Physical and Chemical Reference Data, 2023).", "A measured entropy includes any share of the spins and of the conduction electrons, and what expansion adds, which a value at a fixed volume leaves out."], "ground_state": {"method": "r²SCAN", "program": "our DFT code", "energy_above_hull_meV_per_atom": 0, "magnetic_order": "none"}, "notes_on_the_results": {"notes": ["The force constants are from frozen waves at 8 distinct wavevectors, on a superlattice that is at least 11 Å across. One more wave was calculated, where the interpolation was imaginary.", "It isn't settled whether any mode is imaginary. The lowest calculated mode is 4i cm⁻¹ at q = (0, 0, 1/5). That mode's stiffness is within the calculation's noise of zero. It has 38% of its kinetic energy on K, 37% on O and 25% on Cr, and moves the atoms mostly along b. O moves furthest.", "The sums over the modes don't count as values, since they need every mode to be real, which is in doubt. With every imaginary mode taken as a real one of the same size, the sums over the zone give a mean frequency of 333 cm⁻¹, a zero-point energy of 61.9 meV per atom, and at 298 K an entropy of 27.8 and a heat capacity of 19.5 J/(K·mol of atoms). The lowest gap in the spectrum runs from 217 to 351 cm⁻¹.", "The dispersion's lines are in the reciprocal axes of the conventional cell, and run from Γ up to the wave that doubles the primitive cell. A point with * is interpolated, which is least sure for the lowest branches, and can make a real mode imaginary. At ζ = 0 the longitudinal modes have their shift for that direction. Here the interpolation may well make the lowest modes too soft."]}, "run_times": {"this_property": ["Our DFT code, r²SCAN single point (28 atoms, 64 k-points): 40 s on 4 vCPUs (AMD EPYC).", "Our DFT code, r²SCAN single point, 124 runs: from 18 s (28 atoms, 90 k-points) to 3.0 min (140 atoms, 18 k-points) on 16 vCPUs (AMD EPYC), summing to 1.8 h.", "Our DFT code, r²SCAN DFPT permittivity and Born charges with their ground state (28 atoms, 24 k-points, further k-points of its own for the field's response): 20 s on 16 vCPUs (AMD EPYC).", "phonopy, phonon spectrum and thermal properties from given force constants (28 atoms): 11 s on 4 vCPUs (Intel Xeon).", "phonopy, phonon density of states from given force constants (28 atoms): 2 s on 4 vCPUs (Intel Xeon).", "phonopy, phonon dispersion from given force constants (28 atoms): 2 s on 4 vCPUs (Intel Xeon).", "Together these used 29 vCPU-hours."]}}